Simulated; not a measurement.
{"formula": "Ag2CrO4", "space_group": "Pnma", "property": "an insulator's quasiparticle gap, as photoemission measures it", "method": {"name": "G₀W₀, starting from the crystal as relaxed in r²SCAN", "program": "dft", "settings": {"start": "HSE06"}, "as_run": ["G₀W₀ from HSE06, by the DFT code, on the structure that r²SCAN relaxed in the DFT code, with the screening's full dependence on frequency and without spin–orbit coupling or phonons."], "by_quantity": ["band gap, least direct gap: G₀W₀ from HSE06"], "in_general": "One step of many-body perturbation theory corrects a starting functional's band edges for screened exchange and correlation. Excitons, phonons and spin–orbit coupling, which usually lower absorption edges, are left out. Started from r²SCAN it averaged 0.1 eV above 24 simple solids' measured gaps, and started from HSE06 0.3, scattering by 0.2. Those tests extrapolated the basis, where this calculation takes the DFT code's correction for it, and their errors needn't hold where compact d or f levels form a band edge. The DFT code calculates the quasiparticle levels. Our own scripts extrapolate them in k-points, apply the DFT code's correction for the incomplete basis, interpolate the corrections onto the crystal's denser bands, and for heavy atoms may estimate spin–orbit coupling from its effect in r²SCAN."}, "notes": ["G₀W₀ from HSE06, by the DFT code, on the structure that r²SCAN relaxed in the DFT code, with the screening's full dependence on frequency and without spin–orbit coupling or phonons."], "caution": "Some of these results are doubtful; see the notes after them.", "values": {"band_gap_by_G₀W₀_from_HSE06_in_eV": 2.87, "least_direct_gap_by_G₀W₀_from_HSE06_in_eV": 2.93, "excess_of_the_least_direct_gap_over_the_band_gap_by_G₀W₀_from_HSE06_in_eV": 0.06}, "structure": {"cell": {"a": 10.028, "b": 6.942, "c": 5.51}, "sites": [["Ag", "4a", 0, 0, 0], ["Ag", "4c", 0.1355, 0.25, 0.5086], ["Cr", "4c", 0.3176, 0.25, 0.0223], ["O", "4c", 0.1534, 0.25, 0.0782], ["O", "4c", 0.3496, 0.25, 0.729], ["O", "8d", 0.1152, 0.5566, 0.6482]], "relaxed_in": "r²SCAN", "starting_structure": "a measured one from the Crystallography Open Database"}, "notes_on_the_results": {"notes": ["Band gap by G₀W₀: 2.87 eV, indirect, from Γ to the zone-boundary point k = (0, 0.5, 0.5). The least direct gap is 2.93 eV, at a point near k = (0, 0, 0.33). Here k is in the reciprocal axes of the conventional cell.", "In HSE06, G₀W₀'s two edge states lie 2.48 eV apart. With bare exact exchange in place of HSE06's exchange and correlation they would lie 12.1 eV apart, so screening takes back 9.2 eV. The quasiparticles' weights Z are 0.74 at the top and 0.73 at the bottom.", "Convergence: 16 k-points, with the screening and the empty bands cut off at 100 eV, give an unconverged 3.00 eV between the final edge states. Extrapolating the mesh, from 8 and 16 points, changes that by −0.01 eV. The DFT code's own correction for the incomplete basis, taken from two further runs on that finer mesh, one without it and one with it and with the program's own choice of bands and screening cutoff, changes those states' separation by −0.12 eV. The numerical error is about ±0.25 eV, mostly from the basis. That error's share from the basis isn't measured for this crystal, but is taken as 40% of the correction, and at least 0.25 eV.", "The compact d levels of Ag and Cr converge very slowly with the basis in GW, so where they form a band edge, the gap rests on the DFT code's correction for that basis, and may be off by a few tenths of an eV. But its accuracy isn't established for Cr, where the error may be larger. Spin–orbit coupling narrows r²SCAN's gap by 0.03 eV."], "on_the_method": {"caveats": ["The compact d levels of Ag and Cr converge very slowly with the basis in GW, so where they form a band edge, the gap rests on the DFT code's correction for that basis, and may be off by a few tenths of an eV. But its accuracy isn't established for Cr, where the error may be larger.", "The numerical error is about ±0.25 eV, mostly from the basis. That error's share from the basis isn't measured for this crystal, but is taken as 40% of the correction, and at least 0.25 eV."], "uncertainty_of_the_calculation": {"band gap": "0.25 eV"}}}, "run_times": {"this_calculation": ["G₀W₀@HSE06 quasiparticle energies with their ground state, 2 runs (28 atoms, 1,023 bands, 100 eV screening cutoff): 40 s (8 k-points) and 83 s (16 k-points) on 16 vCPUs.", "G₀W₀@HSE06 quasiparticle energies without the basis correction, with their ground state (28 atoms, 16 k-points, 1,023 bands, 100 eV screening cutoff): 3.0 min on 16 vCPUs (Intel Xeon).", "G₀W₀@HSE06 quasiparticle energies with the basis correction, with their ground state (28 atoms, 16 k-points, 688 bands, 101 eV screening cutoff): 3.0 min on 16 vCPUs (Intel Xeon).", "r²SCAN single point with band energies, 2 runs (28 atoms, 24 k-points, bands at 2 k-points): 12 to 24 s each on 4 vCPUs.", "r²SCAN+SOC single point with band energies (28 atoms, 24 k-points, with a search for the band edges over many further k-points): 33 s on 16 vCPUs (AMD EPYC).", "Together these used 2.3 vCPU-hours."]}}